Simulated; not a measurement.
{"formula": "Ca5Sn2As6", "space_group": "Pbam", "property": "point defect", "of": {"defect": "C on As's site", "site": ["As", "4g", 0.1259, 0.7982, 0]}, "method": {"name": "HSE06 supercell at one k-point, with the atoms held where r²SCAN+rVV10 left them after a search in PBEsol, and corrected for its size", "program": "VASP 6.6.1, with our DFT code for the band gap and the permittivities, and pydefect 0.10.1 for the correction"}, "notes": ["Only the nearest neighbours are listed, so longer bonds may be left out.", "A shallow level's depth isn't the hybrid's own, since the model takes its mass and permittivity from the study in r²SCAN."], "caution": "Some of these results are doubtful; see the notes after them.", "values": {"host_band_gap_eV": 0.8, "stable_charges": [0, -1], "transition_levels": [{"charges": "0/-1", "above_valence_band_eV": 0.01, "below_conduction_band_eV": 0.79, "kind": "shallow acceptor"}]}, "structure": {"cell": {"a": 11.806, "b": 13.577, "c": 4.124}, "sites": [["Ca", "2a", 0, 0, 0], ["Ca", "4g", 0.1234, 0.2396, 0], ["Ca", "4g", 0.128, 0.5656, 0], ["Sn", "4h", 0.2141, 0.8927, 0.5], ["As", "4g", 0.1259, 0.7982, 0], ["As", "4h", 0.0674, 0.3877, 0.5], ["As", "4h", 0.1693, 0.0808, 0.5]], "relaxed_in": "r²SCAN+rVV10", "starting_structure": "a calculated one from the Materials Project"}, "ground_state": {"method": "r²SCAN+rVV10", "program": "our DFT code", "energy_above_hull_meV_per_atom": 0, "magnetic_order": "none"}, "notes_on_the_results": {"notes": ["Charges from +1 to −1 were calculated, in a supercell of 78 atoms whose images lie 11.8 Å apart. There, at one mean-value k-point, away from Γ, VASP relaxed twelve defect structures with PBEsol, and then, with r²SCAN+rVV10, the best at each charge that the defect held. A relaxation stops, often at its first step in the second functional, once it is predicted to gain under 4 meV more in the first or 8 meV in the second, and that gain is counted. One that runs out of steps may have up to 50 meV left. The size correction (after Kumagai and Oba) uses a static permittivity of 18 to 21 by axis. Of three sites it is on the one that is lowest at a charge of −1, by 0.81 and 0.88 eV in PBEsol. Its other charges were started only there, and on another site its levels may differ.", "VASP then ran HSE06 on two of the defect's structures and on the perfect cell, with the atoms held. Those are the states that were stable in r²SCAN or might become so, and the hybrid hasn't tested any other charge. The valence-band top is the perfect cell's highest level, moved by r²SCAN's step from its k-point to the true top, and the gap of 0.8 eV is HSE06's by our DFT code. These values leave out spin–orbit coupling, which hardly changes the ground state's gap.", "As the Fermi level rises through the gap, the defect's charge goes from 0 to −1. (0/−1) is shallow: no deeper state of its hole was found, and a hydrogen-like model with a calculated band mass of 0.36 free-electron masses binds it by roughly 0.013 eV. No positive state was found to be stable in the gap.", "Counting from the valence-band top, the study from r²SCAN+rVV10's energies, in the same gap, has (0/−1) shallow, about 0.013 eV from the valence-band top by a hydrogen-like model.", "At a charge of −1, it has 2 Sn at 2.20 Å and 4 Ca at 2.62 to 3.06 Å, where As had 2 Sn at 2.64 Å and 4 Ca at 2.99 to 3.16 Å.", "In HSE06 some of the charge is in a band at a charge of 0, so that state is left out.", "These further numbers aren't settled. A state at a charge of 0 isn't counted, since some of the charge is in a band. If it is counted, then by HSE06's own states, at 0 and −1, (0/−1) lies 0.07 eV inside the valence band. The energy of so spread a hole depends on the cell. At its one k-point, the perfect crystal's highest filled level lies 0.25 eV below the valence-band top, and the hole gains up to 0.07 eV by exchange with itself.", "The remaining notes are on the crystal's structure and ground state.", "At its size, the gap in r²SCAN+rVV10 is typically 20 to 40% too narrow, by our tests, and can be under half the real one."], "on_the_method": {"known_error": "Only two deep acceptors' levels were checked, which were 0.06 and 0.13 eV deeper than measured."}}, "run_times": {"this_property": ["Our DFT code, r²SCAN single point (26 atoms, 20 k-points): 49 s on 4 vCPUs (AMD EPYC).", "Our DFT code, r²SCAN single point (26 atoms, 72 k-points): 22 s on 16 vCPUs (AMD EPYC).", "Our DFT code, r²SCAN single point with band energies, 2 runs (26 atoms, 40 k-points): 20 s (bands at 21 k-points) and 45 s (bands at 75 k-points) on 16 vCPUs (AMD EPYC).", "Our DFT code, HSE06 single point with band energies (26 atoms, 24 k-points, bands at 7 k-points): 7.2 min on 32 vCPUs (AMD EPYC).", "Our DFT code, r²SCAN single point with band energies (26 atoms, 32 k-points, bands at 4 k-points): 47 s on 4 vCPUs (AMD EPYC).", "Our DFT code, r²SCAN DFPT Γ-point phonons, permittivity and Born charges with their ground state (26 atoms, 72 k-points, further k-points of its own for the field's response): 9.7 min on 16 vCPUs (AMD EPYC).", "pydefect, finite-size charge corrections, 12 runs: 2 to 3 s each on 4 vCPUs, summing to 26 s.", "Its runs, timed or not, include those on the perfect crystal, and the semilocal search for the defect's structures."]}}